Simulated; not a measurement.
{"formula": "Co3Sb(PO4)4", "space_group": "Pm", "property": "Mössbauer parameters", "of": {"nucleus": "121Sb"}, "method": {"name": "r²SCAN", "program": "dft", "known_error": "In our tests its isomer shifts missed 16 measured ones by 0.5 mm/s on average, and its quadrupole couplings missed 83 measured ones of various elements, three of them Sb's, by 10% in the median."}, "notes": ["The parameters are for atoms at rest. Velocities are for the γ ray of 37.13 keV. They are calculated without the U, on the structure and in the magnetic order that r²SCAN+U gave. The coupling is eQVzz, for the ground level's tabulated quadrupole moment Q of −543 mb (Stone, IAEA, INDC(NDS)-0833, 2021).", "The hyperfine field rests on the calculated magnetic order, leaves out its orbital and dipolar parts, and isn't given as a value. At Sb in Pd₂MnSb it was 15% too large (Phys. Rev. C 13, OSTI 7362589).", "The isomer shift is against InSb, from the density at the nucleus by a straight line that is fitted to the measured shifts of 16 sites. In our tests that line put InSb itself at +0.47 mm/s, and not at zero. How well it ranks similar crystals hasn't been tested.", "Spin–orbit coupling is left out, which can move the gradients at and beside Sb. In our tests it moved some heavy elements' by next to nothing, and Bi's in Bi₂Se₃ by over half.", "The gradients are those of the magnetic state, whose order, uneven filling of the orbitals or slight distortion can give a site a gradient or an asymmetry that the structure's symmetry forbids.", "The remaining notes are on the crystal's structure and ground state.", "In our tests on oxides, the gap in r²SCAN with a U missed measured ones by 0.5 eV on average, and was about as often too wide as too narrow.", "r²SCAN+U can choose the wrong magnetic order, or give one to a crystal that really has none."], "caution": "The crystal's structure or ground state is in some doubt; see the notes after the results.", "values": {"sites": {"Sb": {"isomer_shift_mm_per_s": 7.88, "quadrupole_coupling_mm_per_s": -5.21, "Vzz_1e21_V_per_m2": 11.9, "asymmetry": 0.64, "Vzz_axis": "at 89° to its shortest bond (to O)", "contact_hyperfine_field_T": null}}}, "structure": {"cell": {"a": 4.833, "b": 5.827, "c": 9.785, "beta": 89.81}, "sites": [["Co", "1a", 0, 0, 0], ["Co", "1a", 0.363, 0, 0.4857], ["Co", "1b", 0.5182, 0.5, 0.03], ["Sb", "1b", 0.8784, 0.5, 0.5523], ["P", "1a", 0.5626, 0, 0.171], ["P", "1a", 0.8409, 0, 0.6874], ["P", "1b", 0.0597, 0.5, 0.8595], ["P", "1b", 0.3063, 0.5, 0.3576], ["O", "1a", 0.1424, 0, 0.655], ["O", "1a", 0.2509, 0, 0.1418], ["O", "1a", 0.5991, 0, 0.325], ["O", "1a", 0.7644, 0, 0.835], ["O", "1b", 0.1434, 0.5, 0.699], ["O", "1b", 0.2812, 0.5, 0.2085], ["O", "1b", 0.6141, 0.5, 0.4016], ["O", "1b", 0.7493, 0.5, 0.8599], ["O", "2c", 0.1449, 0.3005, 0.4353], ["O", "2c", 0.1982, 0.2901, 0.9246], ["O", "2c", 0.7111, 0.2053, 0.1008], ["O", "2c", 0.6901, 0.2091, 0.6089]], "relaxed_in": "r²SCAN+U (U = 2.3 eV on Co)", "starting_structure": "a calculated one from the Materials Project"}, "ground_state": {"method": "r²SCAN+U", "program": "dft", "energy_above_hull_meV_per_atom": 78, "magnetic_order": "antiferromagnetic", "kind_of_order_is_decided_in_this_method": false}, "notes_on_the_results": {"notes": ["At Sb the calculation gives a contact hyperfine field of size 1.0 T.", "By Löwdin's projections, Sb's valence shell holds 0.99 s and 1.66 p electrons, of which the p orbital along the axis of Vzz holds 0.53 electrons, and the two across it 0.56 each on average. These counts move charge from anions to cations, so they compare only between sites with like neighbours, and to about 0.03 electron. In our tests an imbalance of under 0.2 electron followed the gradient poorly. In a few test crystals an s electron was worth about −19 mm/s of shift, and a p electron +1.", "The remaining notes are on the crystal's structure and ground state.", "The electrons with a U may settle in several states, and this is the lowest that a search found in this cell."]}, "run_times": {"this_property": ["r²SCAN single point, 3 runs (48 atoms, spin-polarised): from 2.4 min (16 k-points) to 7.3 min (64 k-points) on 16 vCPUs (AMD EPYC), summing to 17 min.", "r²SCAN single point with electric field gradients (48 atoms, 64 k-points, spin-polarised): 6.6 min on 16 vCPUs (AMD EPYC).", "Together these used 6.2 vCPU-hours."]}}